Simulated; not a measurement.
{"formula": "Ra2AmWO6", "space_group": "Fm-3m", "property": "relaxed structure and formation energy", "method": {"name": "r²SCAN+U (U = 3 eV on W)", "program": "dft", "known_error": "On oxides and halides with a U in our tests, it missed measured formation enthalpies by 0.03 eV per atom and volumes by 1% on average."}, "notes": ["DFT took every step of the relaxation. No distortion of lower symmetry was looked for, except any that an order of spins or orbitals brings, so the crystal may be unstable against one.", "The values with spin–orbit coupling rest on a further run, with no atom moved and the spins started along c. All the others leave it out.", "The hull is built from a list of measured and predicted phases of these elements, in the same method. Most of those were relaxed by a learned potential and then loosely by DFT, which in a few left the potential's cell as it was.", "The energies of the metals with a U, and of O₂, F₂ and Cl₂, each have a shift that is fitted to measured formation enthalpies.", "The density takes Am's mass number as 243.", "Nearly all the compounds of Am and Ra from which the hull is built are copies of like elements' compounds, so a missing competing phase is likelier than usual.", "A partly filled 5f shell has several states in r²SCAN, and a calculation can end in one that is up to 0.1 eV per atom above the lowest, with another gap and another ranking of the magnetic orders. In our tests against measurement, r²SCAN bound trivalent americium too weakly, by about 0.8 eV for each Am atom, and tetravalent by 0.4. So it can make americium divalent where it really isn't.", "The moments on americium are the spins alone, without the orbital moment. In trivalent americium, the usual kind, the orbital moment cancels the spin, so americium may really have no moment.", "Radium and americium have no stable isotopes, so this crystal is radioactive.", "The formation energy isn't corrected for spin–orbit coupling.", "The magnetic orders were compared without spin–orbit coupling, which is strong on W, and can change which is lowest.", "r²SCAN+U can choose the wrong magnetic order, or give one to a crystal that really has none."], "caution": "Some of these results are doubtful; see the notes after them.", "values": {"formation_energy_eV_per_atom": -2.898, "energy_above_hull_meV_per_atom": 2, "band_gap_eV": 0.0, "states_at_fermi_level_per_eV_per_atom": 0.19, "unenhanced_sommerfeld_coefficient_mJ_per_K2_per_mol_of_atoms": 0.45, "density_g_per_cm3": 10.04, "volume_Å3_per_atom": 16.12, "magnetic_order": "ferromagnetic", "kind_of_order_is_decided_in_this_method": false, "net_moment_μB_per_formula_unit": 7.0, "band_gap_with_spin_orbit_eV": 0.0, "states_at_fermi_level_with_spin_orbit_per_eV_per_atom": 0.2, "dimensions_of_bonding": 3, "is_polar": false, "nearest_neighbours_Å": {"W–O": 1.96, "Am–O": 2.36, "Ra–O": 3.06}, "neighbours": {"Ra": "12 O at 3.06 Å [RaO₁₂ cuboctahedron]", "Am": "6 O at 2.36 Å [AmO₆ octahedron]", "W": "6 O at 1.96 Å [WO₆ octahedron]", "O": "1 W at 1.96 Å, 1 Am at 2.36 Å and 4 Ra at 3.06 Å"}, "shortest_distances_of_other_pairs_Å": {"Ra–Am": 3.74, "Ra–W": 3.74}, "lowest_mixture_of_other_formulas": [{"formula": "Ra3Am2WO9", "space_group": "Immm", "share_of_atoms": 0.5, "formation_energy_eV_per_atom": -2.981, "structure_is_by_analogy": true}, {"formula": "Ra2WO5", "space_group": "Pnma", "share_of_atoms": 0.4, "formation_energy_eV_per_atom": -2.834, "structure_is_by_analogy": true}, {"formula": "Am2O3", "space_group": "Ia-3", "share_of_atoms": 0.083, "formation_energy_eV_per_atom": -3.304}, {"formula": "W", "share_of_atoms": 0.017}], "energy_above_that_mixture_meV_per_atom": 2}, "structure": {"cell": {"a": 8.639}, "sites": [["Ra", "8c", 0.25, 0.25, 0.25], ["Am", "4a", 0, 0, 0], ["W", "4b", 0.5, 0.5, 0.5], ["O", "24e", 0.2732, 0, 0]], "relaxed_in": "r²SCAN+U (U = 3 eV on W)", "before_relaxation": {"source": "a guess, made by putting other elements into another crystal's structure, with its cell estimated from like compounds, by learned potentials and a fit to DFT's volumes", "space_group": "I4/m", "cell": {"a": 6.114, "c": 8.692}, "sites": [["Ra", "4d", 0, 0.5, 0.25], ["Am", "2a", 0, 0, 0], ["W", "2b", 0, 0, 0.5], ["O", "4e", 0, 0, 0.2739], ["O", "8h", 0.2367, 0.3124, 0]]}}, "notes_on_the_results": {"notes": ["The states at the Fermi level are averaged over about 0.1 eV. Its bands overlap so little that this average may be what gives it most of them, so they and the Sommerfeld coefficient are only rough.", "The crystal's relaxation began in space group I4/m with 10 atoms in the primitive cell, and ended within 0.03 Å of the higher symmetry of space group Fm-3m.", "Through its 12 O, Ra shares faces with 6 Ra, 4 Am and 4 W, and corners with 12 Ra. Through its 6 O, Am shares faces with 8 Ra, and corners with 6 W. Through its 6 O, W shares faces with 8 Ra, and corners with 6 Am.", "The formation energy is relative to bcc Ra, distorted double hcp Am (antiferromagnetic in r²SCAN, unlike the real metal), W's fitted energy and O₂'s fitted energy.", "No other structure of this formula was found to lie lower.", "The relaxed crystal is itself among the listed phases, one built by analogy with a form of Ba₂CaWO₆.", "The lowest calculated mixture of competing phases rests on the fitted energy of W, with which that metal's compounds are usually off by 0.1 eV for each of its atoms, and seldom by over 0.3. Alloys and other metal-rich compounds of W are left out in r²SCAN+U, and one of them might lower the mixture.", "The magnetic order is undecided, since the lowest states are too close to rank with confidence.", "Occupations of the d shells' natural orbitals, out of 1 for each spin, with U = 3 eV on W: W, majority 0.49 × 3, 0.39 × 2 and minority 0.37 × 2, 0.26 × 3.", "The electrons with a U may settle in several states, and this is the lowest that a search found in this cell.", "It has no gap, as the valence and conduction bands overlap, by at least 0.09 eV. r²SCAN puts the filled 5f levels of americium too high and the empty ones too low, which can close a gap, and then makes its magnetic order unreliable.", "With spin–orbit coupling it has no gap, as the valence and conduction bands, of both spins together, overlap by at least 0.12 eV. Without it there is none, as they overlap by at least 0.09 eV. The two overlaps come from different k-points, so a change in them needn't all be the coupling's.", "The crystal comes out as a metal with its U, which suits insulators: a U favours moments, and an order of charges or orbitals that would open a gap can be missed."]}, "run_times": {"relaxation_and_ground_state": ["r²SCAN+U single point, 17 runs (10 atoms, spin-polarised): from 19 s (3×3×3 k-mesh, light settings) to 7.9 min (4×4×4 k-mesh) on 4 vCPUs (Intel Xeon), summing to 24 min.", "r²SCAN+U single point, 3 runs (64 k-points, spin-polarised, light settings): from 50 s (20 atoms) to 4.5 min (40 atoms) on 16 vCPUs (Intel Xeon), summing to 6.3 min.", "r²SCAN+U search for the lowest filling of the orbitals, 2 runs (10 atoms, 16 k-points, spin-polarised, light settings): 26 s to 4.1 min each on 4 vCPUs (Intel Xeon).", "r²SCAN+U relaxation, 6 runs (spin-polarised): from 70 s (20 atoms, 108 k-points, 2 steps) to 13 min (40 atoms, 60 k-points, 2 steps) on 16 vCPUs (Intel Xeon), summing to 30 min.", "r²SCAN+U relaxation, unconverged (40 atoms, 60 k-points, spin-polarised, 30 steps): 2.2 h on 16 vCPUs (Intel Xeon).", "r²SCAN+U single point with band energies, 4 runs (10 atoms, 8×8×8 k-mesh, spin-polarised): from 42 s (bands at 34 k-points) to 79 s (bands at 623 k-points) on 16 vCPUs (Intel Xeon), summing to 4.1 min.", "r²SCAN+U single point with density of states (10 atoms, 5×5×5 k-mesh, 10×10×10 k-mesh for the density of states, spin-polarised): 27 s on 16 vCPUs (Intel Xeon).", "r²SCAN+U+SOC single point with density of states (10 atoms, 5×5×5 k-mesh, 10×10×10 k-mesh for the density of states): 3.1 min on 16 vCPUs (Intel Xeon).", "r²SCAN+U+SOC single point with band energies (10 atoms, 5×5×5 k-mesh, bands at 15 k-points): 2.1 min on 16 vCPUs (Intel Xeon).", "Together these used 50 vCPU-hours."]}}